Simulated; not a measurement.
{"formula": "Cu3AsS4", "space_group": "I-42m", "property": "core-level shift in X-ray photoemission", "of": {"line": "S 2p", "reference": "2H-TaS₂, in space group 194"}, "method": {"name": "r²SCAN without spin–orbit coupling, with a core electron lifted to the Fermi level on one atom in a supercell of 64 atoms, and the valence electrons relaxed (ΔSCF). Our own script subtracts the reference crystal's result", "program": "VASP 6.6.1", "known_error": "In our tests on 43 lines of metals it missed the measured shifts by 0.3 eV on average, and Pd's and Pt's in intermetallics were about 0.6 too high."}, "notes": ["A positive shift is a higher binding energy than the reference's. The initial-state part is from the level's depth in the ground state, and the screening part is positive where the hole is screened less well than in the reference. Satellites, vibrations and surfaces are left out.", "The level's depth is from the crystal's own cell, and the screening part from two runs of the supercell with the same settings, with the hole and without. There the hole's atom is a species of its own, and the others may have softer PAW files.", "The reference was calculated at its measured structure.", "The remaining notes are on the crystal's structure and ground state.", "r²SCAN puts Cu's and Ag's filled d levels too high, so such a compound's gap is typically 0.6 to 1.1 eV too narrow, and can close."], "values": {"binding_energy_from_the_fermi_level_eV": 162.25, "binding_energy_shift_eV": 1.44, "initial_state_part_eV": 1.45, "screening_part_eV": -0.01, "counted_from": "the Fermi level", "reference_counted_from": "the Fermi level"}, "structure": {"cell": {"a": 5.258, "c": 10.481}, "sites": [["Cu", "2a", 0, 0, 0], ["Cu", "4d", 0, 0.5, 0.25], ["As", "2b", 0, 0, 0.5], ["S", "8i", 0.2531, 0.2531, 0.1258]], "relaxed_in": "r²SCAN", "starting_structure": "a calculated one from the Materials Cloud three-dimensional crystals database, as copied in the data set Massive Atomic Diversity"}, "ground_state": {"method": "r²SCAN", "program": "our DFT code", "energy_above_hull_meV_per_atom": 22, "magnetic_order": "none"}, "run_times": {"this_property": ["VASP, r²SCAN ground state with its core levels, 2 runs: 26 s (6 atoms, 900 k-points) and 48 s (8 atoms, 600 k-points) on 16 vCPUs (Intel Xeon).", "VASP, r²SCAN ΔSCF core-level binding energy from a ground state and a core-hole run, 2 runs: 13 min (54 atoms, 48 k-points) and 19 min (64 atoms, 3×3×3 k-mesh) on 16 vCPUs (Intel Xeon).", "Together these used 9.0 vCPU-hours.", "Its runs, timed or not, include those on its reference."]}}